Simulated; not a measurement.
{"formula": "Pt3RhSe8", "space_group": "R-3m", "property": "Bader charges", "method": {"name": "r²SCAN+rVV10, with Bader's analysis of the density", "program": "our DFT code", "known_error": "In our tests on over 100 crystals, our DFT code's and VASP's mean charges of an element differed by 0.01 e in the median, and by about 0.3 e at most, in perchlorates, where our DFT code's match a calculation with all the electrons."}, "notes": ["Sites are numbered by element in the order of the structure's list, and are given only where an element's atoms differ by 0.05 e or more.", "A Bader charge is not an oxidation state: in a salt it's usually smaller, and in an alloy it also counts how the atoms share the space.", "Our own script averages the atoms' charges, and gives any maximum of the density on a bond between two like atoms of a non-metal or metalloid to those atoms.", "Electrons between the atoms, as in an electride, count as an atom's unless the density has a maximum there.", "The values leave out spin–orbit coupling."], "values": {"mean_charges_e": {"Pt": 0.17, "Rh": 0.33, "Se": -0.1}, "charges_of_unlike_sites_e": {"Se1": -0.06, "Se2": -0.12}, "mean_basin_volumes_Å3": {"Pt": 17.6, "Rh": 15.3, "Se": 24.2}}, "structure": {"cell": {"a": 7.382, "c": 16.607}, "sites": [["Pt", "9d", 0.5, 0, 0.5], ["Rh", "3b", 0, 0, 0.5], ["Se", "6c", 0, 0, 0.2452], ["Se", "18h", 0.1651, 0.8349, 0.5789]], "relaxed_in": "r²SCAN+rVV10", "starting_structure": "a calculated one from the Alexandria database"}, "ground_state": {"method": "r²SCAN+rVV10", "program": "our DFT code", "energy_above_hull_meV_per_atom": 39, "magnetic_order": "none"}, "notes_on_the_results": {"notes": ["The remaining notes are on the crystal's structure and ground state.", "The crystal's relaxation began in space group C2/m with 12 atoms in the primitive cell, and ended within 0.03 Å of the higher symmetry of space group R-3m."]}, "run_times": {"this_property": ["Our DFT code, r²SCAN+rVV10 single point with Bader charges (12 atoms, 7×7×7 k-mesh): 20 s on 16 vCPUs (AMD EPYC)."]}}